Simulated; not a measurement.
{"step": "Zr(N(CH3)2)* → Zr(CH3NCH2)* + H*", "face": "ZrSi₂(021)", "about": "Part of a network of reactions for the thermal atomic layer deposition of ZrSi2 on itself. The slab was cut from the crystal at rev-vdW-DF2's lattice (a = 3.698, b = 14.789, c = 3.674 Å), and is 8.9 Å thick, with its lowest 56% of atoms held and Si outermost. In rev-vdW-DF2 it had the lowest surface energy, by only 2.8%, of 36 endings of 9 low-index faces that aren't polar, each in its smallest cell, at chemical potentials midway between those of the film's equilibria with its two neighbouring solids. In rev-vdW-DF2's tests of this slab with Cl, CO and an adatom, a finer k-mesh than the energies' moved an energy of adsorption by up to 0.02 eV (1.3%), a wider cell (where the site was the same) by 0.03 eV (2.3%), and more held layers by 0.10 eV (7.1%), where the percentages are of those energies' mean size. By rev-vdW-DF2's static energies this ending would take up more Si even at the film's Si-poor limit, so a lone fragment here binds to a face that would probably be partly covered.", "method": "Plane-wave PAW DFT in our DFT code. rev-vdW-DF2 made the structures and vibrations, from starts that learned potentials proposed, and r²SCAN+rVV10, optB88-vdW and RPBE are single points on those structures. optB88-vdW is close kin to rev-vdW-DF2, so their agreement shows little, and RPBE has no dispersion, so it binds large fragments too weakly. A star marks what is adsorbed. Each fragment is alone in its cell on a clean face, where a film that grows is crowded and rough. Energies are electronic, with no zero-point energy unless they say so. The slab is Zr18Si36, with its lowest 30 atoms held, in a cell of 0.92 nm² by 27.5 Å, with a dipole correction. Its k-mesh is 2×2 shifted for structures and 3×3 for energies, which are extrapolated from a Gaussian smearing of 0.2 eV. Each energy had a search for lower electronic states. rev-vdW-DF2's also tested for a magnet, and the other methods have spin only where it found one. Wavenumbers are with the slab held still, so by the reduced mass the stretch of a bond to one of its atoms is too low, by up to about half where that atom is much the lighter. Reactants and products are each at their lowest found, and apart, from runs that aren't among those timed here. Atoms count as bonded within 1.22 times the sum of their covalent radii plus 0.1 Å, and hollows of different stacking aren't told apart.", "search": "The learned potential PET-MAD began 18 scans and 40 guesses with the bonds half made, and refined the lowest, which it also tried at 24 other places. Another learned potential climbed from 32 copies of the lowest tops. DFT tried 4 of the lowest paths, and a lower one may exist. Moves between sites and conformers are taken to be faster than the step. One calculator jumped between all these structures, which is the likely cause of any warning on its trajectory's energy.", "known_errors": ["Against 15 barriers of small molecules on Ru, Rh, Ir and NiAl, derived from measurements (three are those of functionals that match molecular beams, one of them RPBE), the mean absolute error was 0.41 eV (46% of the mean size) in rev-vdW-DF2, 0.50 (55%) in r²SCAN+rVV10, 0.35 (39%) in optB88-vdW and 0.16 (18%) in RPBE. On average rev-vdW-DF2 put the 7 from the gas 0.56 eV (77%) too low, the 5 splittings on the surface 0.29 eV (31%) too low and the 3 recombinations 0.28 eV (22%) too high. In rev-vdW-DF2, 29 differences between them of over 0.2 eV (0.87 on average) were 58% off, and 86% had the right sign. So rev-vdW-DF2 missed our pass mark (0.2 eV and 25%, with differences under 50% off and 85% right in sign). RPBE met it. Trends between faces are barely tested. No measured case had a halogen, a precursor or a large ligand, or was on Mo or a silicide.", "In all 26 whole reactions that were checked against tabulated enthalpies (of metal halides, carbonyls and RuO₄), all four methods put the way from the gaseous precursor to the film too far uphill, by a mean 1.6 to 1.9 eV a molecule (47% to 57% of the mean size). Their spread doesn't show this error, and how it's shared among the steps is unknown.", "A random 162 steps were searched again on PET-MAD alone, about three times as hard and from another seed. In rev-vdW-DF2 its top was over 0.1 eV lower (about 14% of a typical barrier) in 24, and that much higher in 11. Only 10 of the lower ones were converged saddles that lead to the products, and those were at most 0.5 eV lower.", "As a test of the program alone, VASP made r²SCAN+rVV10 single points on the same structures for 1099 steps of smaller fragments without spin. Its barriers differed from our DFT code's by a mean 0.004 eV (0.6% of their mean size), and by at most 0.03."], "outcome": "The top is a saddle that was converged on DFT's forces, with a negative curvature along its mode. DFT relaxations from its two sides gave the structures before and after it. Those could stop at 0.05 eV/Å, so either may be a shelf and no true minimum.", "top_above_the_reactants_eV": {"rev-vdW-DF2": 0.93, "r²SCAN+rVV10": 0.99, "optB88-vdW": 0.98, "RPBE": 1.13, "range": "0.20 eV, 20% of their mean size (0.06 eV without RPBE)"}, "reaction_energy_eV": {"rev-vdW-DF2": 0.22, "r²SCAN+rVV10": 0.19, "optB88-vdW": 0.27, "RPBE": 0.4, "range": "0.21 eV, 78% of their mean size (0.08 eV without RPBE)", "signs": "agree"}, "rates": {"about": "By transition-state theory, at kT/h over the highest in free energy of the top and the two sides, with no tunnelling, diffusion or count of equivalent paths. Where two fragments meet, a constant is per site, and is to be multiplied by both coverages. The adsorbate's atoms vibrate harmonically on a rigid slab, with imaginary modes and those under 50 cm⁻¹ raised to that, which understates the entropy of what is loosely bound.", "°C": [200, 300, 400], "forward": {"rev-vdW-DF2_zero_point_change_to_the_top_eV": -0.16, "rev-vdW-DF2_prefactor_over_the_top_at_300_°C_per_s": "1.0e+12", "log10_rate_constant_per_s": {"rev-vdW-DF2": [3.8, 5.2, 6.3], "r²SCAN+rVV10": [3.1, 4.7, 5.8], "optB88-vdW": [3.2, 4.7, 5.9], "RPBE": [1.6, 3.4, 4.8], "range": [2.2, 1.8, 1.5], "range_without_RPBE": [0.7, 0.5, 0.5]}}, "backward": {"rev-vdW-DF2_zero_point_change_to_the_top_eV": -0.03, "rev-vdW-DF2_prefactor_over_the_top_at_300_°C_per_s": "2.0e+13", "log10_rate_constant_per_s": {"rev-vdW-DF2": [6.0, 7.4, 8.3], "r²SCAN+rVV10": [5.0, 6.5, 7.6], "optB88-vdW": [6.0, 7.3, 8.2], "RPBE": [5.7, 7.1, 8.1], "range": [1.0, 0.9, 0.7], "range_without_RPBE": [1.0, 0.9, 0.7]}}}, "in_rev-vdW-DF2": {"apart": {"Zr(N(CH3)2)*": "Zr to 4 Si and 2 Zr", "Zr(CH3NCH2)*": "Zr to 4 Si and 2 Zr; C to 1 Si", "H*": "H to 1 Si and 1 Zr"}, "along_the_path": {"before": {"eV_against_the_top_on_the_structures_mesh": -0.94, "parting_C7–H9_Å": 1.1, "bonded": "Zr to 4 Si and 2 Zr"}, "top": {"eV_against_the_top_on_the_structures_mesh": 0.0, "parting_C7–H9_Å": 1.82, "bonded": "Zr to 4 Si and 3 Zr; H to 1 Zr"}, "after": {"eV_against_the_top_on_the_structures_mesh": -0.07, "parting_C7–H9_Å": 3.02, "bonded": "Zr to 4 Si and 2 Zr; H to 1 Zr"}}, "at_the_top": {"bonds_to_the_slab_Å": {"Zr1–Si(s)": [2.6, 2.68, 2.87, 3.32], "Zr1–Zr(s)": [3.07, 3.19, 3.82], "H9–Zr(s)": [2.08]}, "own_bonds_Å": {"Zr1–N6": 2.21, "C2–N6": 1.46, "Zr1–C7": 2.56, "N6–C7": 1.33, "Zr1–H9": 1.98}, "bader_charge_e": 0.82, "bader_charges_e": {"Zr1": 1.43, "C2": 0.32, "N6": -1.18, "C7": 0.46}, "work_function_eV": {"clean": 4.95, "with_it": 3.82}, "d_band_centre_of_the_bonded_atoms_when_clean_eV": 1.3, "largest_move_of_a_slab_atom_Å": 0.18, "wavenumbers_cm-1": "205i 50 69 111 112 159 167 174 196 365 440 458 508 786 917 1065 1075 1078 1192 1312 1352 1397 1426 1440 1485 2906 2956 2968 3008 3047", "structure_Å": "Zr1 0.00 0.00 0.83; C2 0.22 -2.04 3.30; H3 0.35 -2.04 4.40; H4 -0.46 -2.87 3.02; H5 1.20 -2.23 2.85; N6 -0.30 -0.74 2.89; C7 -1.61 -0.60 2.72; H8 -2.05 0.40 2.75; H9 -1.89 -0.57 0.92; H10 -2.30 -1.45 2.85; Si(s) 0.41 -0.15 -2.00; Zr(s) 2.71 -1.69 -1.27; Zr(s) -0.13 2.50 -1.15; Zr(s) -2.26 -0.68 -1.13; Si(s) 0.07 -2.28 -0.43; Si(s) 2.17 1.01 -0.38; Si(s) -2.59 1.91 0.03"}}, "run_times": ["a search for a fragment's poses with the learned potential PET-MAD (64 atoms): 673 s on 16 vCPUs (Intel Xeon).", "a search for a step's saddles with the learned potential PET-MAD (64 atoms): 709 s on 16 vCPUs (Intel Xeon).", "rev-vdW-DF2 search for a saddle and its ends in our DFT code, with the learned potential PET-MAD choosing the steps, 2 runs (64 atoms): 482 to 2,070 s each on 16 vCPUs (AMD EPYC, Intel Xeon).", "rev-vdW-DF2 relaxation of a slab in our DFT code (54 atoms): 18 s on 16 vCPUs (AMD EPYC).", "rev-vdW-DF2 single point on a slab in our DFT code, with a search for lower electronic states, 3 runs (54 to 64 atoms): 10 to 330 s each on 16 vCPUs (AMD EPYC, Intel Xeon).", "r²SCAN+rVV10 single point on a slab in our DFT code, with a search for lower electronic states, 2 runs (54 to 64 atoms): 216 to 227 s each on 16 vCPUs (Intel Xeon).", "optB88-vdW single point on a slab in our DFT code, with a search for lower electronic states, 2 runs (54 to 64 atoms): 49 to 75 s each on 16 vCPUs (Intel Xeon).", "RPBE single point on a slab in our DFT code, with a search for lower electronic states, 2 runs (54 to 64 atoms): 38 to 42 s each on 16 vCPUs (Intel Xeon).", "searches for saddles and their ends with a learned potential, and not DFT (64 atoms): 14 s on one shared H100.", "rev-vdW-DF2 force constants of an adsorbate by finite differences in our DFT code, 2 runs (64 atoms): 188 to 460 s each on 16 vCPUs (AMD EPYC, Intel Xeon)."]}